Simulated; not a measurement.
{"material": "amorphous Si₇₂Ca₂₂P₆ oxide", "family": "silicate glasses and oxynitrides", "design": {"base": "Si", "second": "P", "second_percent": 6, "third": "Ca", "third_percent": 22, "fourth": null, "fourth_percent": 0, "nitrogen": 0}, "nominal_atomic_percent": {"Ca": 7.83, "O": 64.41, "P": 2.14, "Si": 25.62}, "method": "One cell of this glass, which learned potentials quenched from the melt and DFT then relaxed. One cell's values scatter about the glass's. Springs kept the hot anions from pairing. So fast a quench leaves more disorder than a real glass has, and the composition may really crystallise or unmix. VASP then calculated the cells in r²SCAN+rVV10 at one k-point, without spin. A cell counts as relaxed if no force is over 0.15 eV/Å. A learned potential proposes how the ions follow a strain or a field, and directions in which it slides are pinned. That can leave one cell's modulus a fifth too high. The moduli are Voigt's averages, an upper bound. Neighbours are counted within 1.32 times the cation's usual distance to its three nearest anions, and their means are over the cations. The mean bond length averages each kind of bond's median. The formation energy is from the elements' crystals and molecules, whose runs had their own cutoff and k-meshes, with no correction. The electrons' responses are plain r²SCAN's. The spectrum is of independent electrons on a finer mesh, with the empty bands raised by HSE06's shift. Tauc's line is fitted where α is 30,000 to 200,000 per cm, and no gap is given where it ends well below the cells' lowest transitions. The index is at 633 nm, from ε∞ in a finite field, with that spectrum's dispersion.", "check_against_measurements": {"summary": "Against measurements on dense films and bulk glasses of oxides and oxynitrides, this method's mean error, and its root-mean-square error in a change, were: density 1% low and 5% (45 cases); Young's modulus 18% low and 21% (29 cases); index 1% high and 3% (34 cases); dielectric constant κ 3% low and 37% (76 cases); Tauc gap 13% low and 23% (31 cases, and 1 with no value). Over amorphous materials of all sorts, they were 1% high and 2% for 50 bond lengths, and 1% high and 13% for 53 coordination numbers. No formation energy or thermal conductivity was compared.", "properties": {"density": {"bar": "met", "least_change_taken_as_resolved": "12%"}, "Young's modulus": {"bar": "missed, with an error in a change of 21% (23% among films), against a bar of 11% and 64% for predicting no change", "least_change_taken_as_resolved": "26%"}, "refractive index": {"bar": "missed, with an error in a change of 4.1% among films, against a bar of 3.5% and 19% for predicting no change", "least_change_taken_as_resolved": "7%"}, "dielectric constant κ": {"bar": "missed, with an error in a change of 37% (45% among films), against a bar of 15% and 90% for predicting no change", "least_change_taken_as_resolved": "57%"}, "Tauc gap": {"bar": "missed, with an error in a change of 23%, against a bar of 9% and 39% for predicting no change", "least_change_taken_as_resolved": "26%"}, "mean bond length": {"bar": "missed, with an error in a change of 2.7% among films, against a bar of 2% and 22% for predicting no change", "least_change_taken_as_resolved": "4%"}, "mean coordination number": {"bar": "missed, with an error in a change of 13% (15% among films), against a bar of 10% and 69% for predicting no change", "least_change_taken_as_resolved": "17%"}}}, "atoms_in_the_cell": {"Ca": 8, "O": 65, "P": 2, "Si": 26}, "density_g_per_cm3": 2.459, "youngs_modulus_gpa": 50.878, "mean_coordination": 4.444, "mean_bond_length_angstrom": 1.854, "formation_energy_ev_per_atom": -3.001, "bulk_modulus_gpa": 32.827, "shear_modulus_gpa": 20.487, "failures": [], "structure_from_the_learned_potential": {"cubic_cell_side_angstrom": 11.345, "positions_angstrom": {"Ca": [[10.863, 8.475, 4.522], [0.263, 6.942, 8.731], [8.241, 8.302, 8.477], [1.2, 0.305, 3.566], [7.817, 11.142, 10.118], [6.059, 5.519, 5.986], [1.568, 3.563, 5.189], [3.427, 6.22, 3.31]], "O": [[9.456, 10.202, 8.907], [3.846, 5.571, 6.233], [7.803, 10.629, 0.82], [3.983, 3.567, 11.268], [6.429, 4.542, 0.017], [2.267, 7.433, 1.012], [10.683, 3.255, 1.14], [3.865, 10.421, 4.363], [4.012, 1.516, 3.382], [0.107, 11.101, 7.271], [9.643, 1.112, 2.274], [9.376, 6.561, 9.012], [3.232, 10.861, 1.928], [4.328, 7.668, 10.489], [1.669, 1.227, 5.593], [0.565, 2.299, 7.661], [6.732, 8.649, 2.29], [3.234, 0.832, 10.966], [1.632, 5.946, 5.116], [6.539, 9.133, 9.592], [6.881, 7.405, 6.901], [7.847, 3.416, 5.38], [2.792, 9.785, 6.638], [0.527, 9.29, 9.206], [1.74, 4.23, 1.196], [8.03, 10.665, 3.479], [9.16, 2.236, 7.838], [8.968, 4.476, 10.602], [0.702, 2.754, 3.374], [2.592, 5.577, 10.428], [0.116, 7.393, 2.326], [0.186, 6.822, 11.091], [4.011, 9.717, 8.928], [7.194, 0.835, 8.109], [7.386, 9.975, 6.608], [4.94, 10.123, 11.33], [0.253, 9.165, 0.569], [6.256, 2.934, 7.253], [1.513, 9.408, 4.307], [10.439, 3.474, 5.864], [1.378, 1.617, 1.227], [8.01, 7.932, 4.591], [1.679, 2.873, 10.289], [2.068, 7.011, 7.382], [0.65, 0.241, 10.518], [7.891, 4.338, 8.286], [9.322, 3.525, 3.338], [5.813, 6.425, 3.707], [4.985, 11.184, 7.073], [10.563, 4.411, 8.39], [8.077, 2.822, 1.082], [7.362, 2.443, 9.941], [9.319, 1.307, 4.81], [3.327, 7.745, 5.195], [2.439, 9.754, 11.005], [5.809, 8.804, 4.803], [5.307, 3.587, 2.2], [4.318, 5.857, 1.06], [6.648, 0.96, 5.512], [5.385, 3.244, 4.811], [5.763, 11.114, 2.507], [10.609, 10.576, 3.841], [3.212, 4.045, 3.694], [10.515, 8.576, 7.074], [2.548, 0.525, 8.053]], "P": [[2.668, 6.531, 6.1], [0.594, 7.625, 0.937]], "Si": [[7.711, 3.59, 11.063], [3.366, 6.72, 11.338], [9.42, 2.676, 1.954], [1.246, 0.889, 7.089], [9.148, 5.012, 9.071], [2.868, 9.348, 5.098], [10.498, 3.057, 7.483], [0.797, 3.043, 1.83], [6.559, 7.835, 3.667], [3.512, 10.746, 0.331], [3.602, 10.661, 7.707], [9.291, 2.915, 4.825], [1.712, 1.392, 10.991], [6.512, 2.543, 5.704], [5.056, 4.38, 0.824], [4.438, 3.081, 3.484], [7.126, 10.262, 2.169], [5.03, 9.1, 10.032], [7.57, 2.598, 8.283], [7.044, 8.571, 5.832], [0.895, 9.966, 10.624], [9.378, 0.184, 3.601], [6.566, 0.028, 6.861], [10.749, 9.852, 8.03], [4.315, 11.288, 3.096], [2.453, 4.077, 11.079]]}}, "structure_relaxed_by_dft": {"cubic_cell_side_angstrom": 11.329, "positions_angstrom": {"Ca": [[10.886, 8.42, 4.504], [0.262, 6.936, 8.728], [8.227, 8.293, 8.442], [1.225, 0.296, 3.574], [7.807, 11.137, 10.098], [5.982, 5.515, 6.001], [1.592, 3.576, 5.194], [3.3, 6.255, 3.259]], "O": [[9.445, 10.189, 8.894], [3.774, 5.52, 6.255], [7.798, 10.622, 0.816], [3.982, 3.559, 11.249], [6.429, 4.531, 0.014], [2.287, 7.43, 1.002], [10.685, 3.233, 1.14], [3.863, 10.431, 4.364], [3.991, 1.541, 3.389], [0.116, 11.084, 7.255], [9.66, 1.089, 2.296], [9.357, 6.559, 9.003], [3.245, 10.858, 1.928], [4.355, 7.652, 10.465], [1.686, 1.232, 5.59], [0.573, 2.292, 7.666], [6.67, 8.652, 2.275], [3.24, 0.827, 10.93], [1.607, 5.974, 5.094], [6.539, 9.156, 9.548], [6.836, 7.4, 6.885], [7.829, 3.406, 5.38], [2.782, 9.765, 6.626], [0.527, 9.28, 9.194], [1.744, 4.243, 1.188], [8.037, 10.621, 3.477], [9.154, 2.227, 7.838], [8.967, 4.449, 10.587], [0.722, 2.759, 3.385], [2.605, 5.576, 10.391], [0.167, 7.361, 2.33], [0.207, 6.808, 11.079], [3.987, 9.69, 8.923], [7.186, 0.837, 8.077], [7.38, 9.961, 6.565], [4.939, 10.097, 11.321], [0.254, 9.141, 0.578], [6.227, 2.936, 7.254], [1.545, 9.354, 4.267], [10.426, 3.47, 5.865], [1.414, 1.631, 1.227], [7.951, 7.897, 4.562], [1.678, 2.875, 10.259], [2.037, 7.011, 7.368], [0.645, 0.247, 10.514], [7.884, 4.33, 8.27], [9.315, 3.507, 3.34], [5.73, 6.414, 3.689], [4.981, 11.145, 7.068], [10.556, 4.408, 8.387], [8.077, 2.792, 1.087], [7.35, 2.43, 9.927], [9.302, 1.291, 4.826], [3.344, 7.715, 5.217], [2.433, 9.737, 10.996], [5.763, 8.798, 4.784], [5.311, 3.575, 2.198], [4.317, 5.846, 1.057], [6.606, 0.97, 5.486], [5.354, 3.275, 4.818], [5.774, 11.139, 2.519], [10.621, 10.543, 3.882], [3.194, 4.082, 3.667], [10.498, 8.557, 7.059], [2.549, 0.522, 8.055]], "P": [[2.642, 6.523, 6.096], [0.614, 7.611, 0.936]], "Si": [[7.706, 3.569, 11.058], [3.381, 6.709, 11.308], [9.424, 2.649, 1.957], [1.254, 0.89, 7.085], [9.138, 5.006, 9.064], [2.888, 9.326, 5.087], [10.492, 3.051, 7.484], [0.817, 3.046, 1.838], [6.502, 7.811, 3.639], [3.512, 10.732, 0.328], [3.592, 10.638, 7.7], [9.277, 2.903, 4.83], [1.72, 1.398, 10.969], [6.479, 2.554, 5.701], [5.056, 4.369, 0.824], [4.419, 3.109, 3.48], [7.114, 10.255, 2.165], [5.034, 9.092, 10.011], [7.558, 2.595, 8.271], [7.007, 8.557, 5.803], [0.888, 9.955, 10.615], [9.385, 0.158, 3.623], [6.554, 0.026, 6.832], [10.738, 9.837, 8.012], [4.32, 11.303, 3.099], [2.454, 4.077, 11.05]]}}, "run_times": ["melt and quench on the learned potential PET-MAD-S 1.6 (with VASP's single points, to correct its pressure), 6 runs (101 atoms): 6,696 to 8,250 s each on 4 vCPUs (AMD EPYC).", "r²SCAN+rVV10 relaxation in VASP, 6 runs (101 atoms): 249 to 1,569 s each on 16 vCPUs (AMD EPYC, Intel Xeon).", "r²SCAN response to a field in VASP, 4 runs (101 atoms): 1,178 to 2,177 s each on 16 vCPUs (AMD EPYC, Intel Xeon).", "r²SCAN+rVV10 force constants in VASP, 4 runs (101 atoms): 487 to 1,097 s each on 16 vCPUs (AMD EPYC, Intel Xeon).", "r²SCAN+rVV10 elastic constants in VASP, 6 runs (101 atoms): 759 to 1,266 s each on 16 vCPUs (AMD EPYC, Intel Xeon).", "HSE06 levels in VASP, 4 runs (101 atoms): 173 to 324 s each on 16 vCPUs (AMD EPYC, Intel Xeon).", "r²SCAN optical spectrum in VASP, 4 runs (101 atoms): 641 to 864 s each on 16 vCPUs (AMD EPYC, Intel Xeon).", "r²SCAN response to a field in VASP (again, by damped steps, as the Born charges had missed their sum rule) (101 atoms): 3,232 s on 16 vCPUs (AMD EPYC)."]}